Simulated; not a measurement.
{"formula": "Sc2S2IBr", "space_group": "Pmm2", "property": "refractive index and optical absorption", "method": {"name": "r²SCAN+rVV10 by independent particles, moved to HSE06's gap, without excitons, local fields, phonons or spin–orbit coupling", "program": "dft", "known_error": "In our tests on 54 crystals with direct gaps over 1.2 eV, it missed the refractive index measured below the gap by 3% on average, while Abbe numbers were about a quarter too high, and absorption near the edge was often only half the measured."}, "notes": ["Local fields would lower the index and the absorption most for light polarised perpendicular to its layers. In our tests on four layered semiconductors, that index less the one within the layers was 0.2 to 0.6 too high, so a large birefringence may be half the real one, and a small one many times too small or of the wrong sign. If p, d or f levels of I form a band edge, spin–orbit coupling mixes them, which can brighten a weak or forbidden transition, though not one that parity forbids, and can shrink the spread between polarisations.", "The onsets share the error of HSE06's gap. In our tests on 150 semiconductors to which it gave 1 to 4 eV, HSE06 missed the measured gap by 0.3 eV on average, and was up to about 1 eV too narrow in ionic ones.", "The remaining notes are on the crystal's structure and ground state.", "The gap in r²SCAN+rVV10 is typically 20 to 30% too narrow, by our tests.", "With spin–orbit coupling a gap in r²SCAN+rVV10 is usually too narrow, so it needn't be nearer the real one than the gap without."], "caution": "Some of these results are doubtful; see the notes after them.", "values": {"refractive_index_at_long_wavelengths": 2.34, "electronic_permittivity": 5.46, "refractive_index_at_589_nm": 2.51, "refractive_index_at_589_nm_by_polarisation": {"along a": 2.6, "along b": 2.54, "along c": 2.4}, "birefringence_at_long_wavelengths": 0.139, "birefringence_at_589_nm": 0.203, "abbe_number": null, "onset_of_direct_absorption_at_1_per_μm_eV": 2.86, "onset_above_band_gap_eV": 0.17, "onset_of_direct_absorption_at_10_per_μm_eV": 3.33, "direct_absorption_at_589_nm_per_μm": 0, "efficiency_of_an_ideal_solar_cell_0.5_μm_thick_by_direct_absorption_percent": 6.1}, "structure": {"cell": {"a": 3.828, "b": 5.082, "c": 8.449}, "sites": [["Sc", "1a", 0, 0, 0], ["Sc", "1d", 0.5, 0.5, 0.2396], ["S", "1b", 0, 0.5, 0.0358], ["S", "1c", 0.5, 0, 0.2048], ["I", "1b", 0, 0.5, 0.4912], ["Br", "1c", 0.5, 0, 0.7801]], "relaxed_in": "r²SCAN+rVV10", "starting_structure": "a calculated one from the Open Quantum Materials Database"}, "ground_state": {"method": "r²SCAN+rVV10", "program": "dft", "energy_above_hull_meV_per_atom": 3, "magnetic_order": "none"}, "notes_on_the_results": {"notes": ["Every transition is moved up by 0.67 eV, which makes the least direct gap 2.75 eV, as in HSE06. The band gap in HSE06 is 2.69 eV, and without phonons nothing is absorbed between the two.", "The transition across r²SCAN+rVV10's least direct gap, at Γ, is weak: its Kane energy 2|p|²/m is 0.24 eV, as a mean over polarisations (0.72 along a, 0.00 along b and 0.00 along c). The first transition at that point whose mean Kane energy is 1 eV or more lies 0.44 eV higher.", "Some polarisation reaches 1 per μm at 2.81 eV, and at 3.27 eV all of them do, a spread of 0.46 eV. By axis, it is first reached at 2.81 eV along a, 2.85 eV along b and 3.27 eV along c.", "Up to 10 eV, the mean ε₂, smoothed by 0.1 eV, has peaks of 5.1 at 3.5 eV, 7.8 at 4.1 eV, 6.7 at 4.6 eV and 6.1 at 5.5 eV.", "The mean index rises by 0.1766 from 656 to 486 nm, for an Abbe number of 8.6, which doesn't count, since the crystal absorbs at or near those wavelengths.", "Sunlight (AM1.5G) offers 4.1 mA/cm² above the band gap of 2.69 eV, of which a film 500 nm thick on a mirror, with no reflection at its front, absorbs 2.8 by direct transitions. With only the radiative loss of a perfect absorber with that gap, a film's efficiency would be 6.1%.", "Spin–orbit coupling, which is left out, narrows the least direct gap by 0.13 eV, and may move the onsets by as much."]}, "run_times": {"this_property": ["HSE06 single point with band energies (6 atoms, 64 k-points, bands at 2 k-points): 12 s on 16 vCPUs (AMD EPYC).", "r²SCAN+rVV10 single point with independent-particle optics (6 atoms, 108 k-points, 69 bands, k·p interpolation between the k-points): 35 s on 4 vCPUs (AMD EPYC).", "r²SCAN+rVV10 single point with independent-particle optics (6 atoms, 108 k-points, 1 k-point for the optics, 22 empty bands): 18 s on 4 vCPUs (AMD EPYC).", "Together these used 6.7 vCPU-minutes."]}}